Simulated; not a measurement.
{"formula": "SrAl4", "space_group": "I4/mmm", "property": "vacancy", "of": {"defect": "Sr vacancy", "charge": 0}, "method": {"name": "r²SCAN supercell, relaxed in a fixed cell", "program": "dft", "known_error": "In 25 pure metals the vacancy's energy was 0.3 eV from the measured one on average and up to 1.1 eV off; no alloy or metallic compound was checked, and of magnetic compounds only two oxides, whose O vacancies were 0.3 and 0.9 eV too high."}, "notes": ["It is in a supercell of 50 atoms that repeats every 10.0 Å.", "Its cell was run without spin, so no moment was looked for.", "In the compound the chemical potential of Sr is at most its element's, and wherever it is lower, the vacancy costs less by as much."], "caution": "Some of these results are doubtful; see the notes after them.", "structure": {"cell": {"a": 4.455, "c": 11.208}, "sites": [["Sr", "2a", 0, 0, 0], ["Al", "4d", 0, 0.5, 0.25], ["Al", "4e", 0, 0, 0.3833]], "relaxed_in": "r²SCAN", "starting_structure": "a calculated one from the Materials Project"}, "values": {"formation_energy_with_its_atom_put_in_its_element_eV": 2.8, "the_same_with_no_atom_moved_eV": 2.86, "element_as": "fcc Sr (space group Fm-3m, ferromagnetic in r²SCAN, unlike the real metal; the moments lower that metal by about 8 meV per Sr atom)", "change_of_net_moment_muB": null}, "ground_state": {"method": "r²SCAN", "program": "dft", "energy_above_hull_meV_per_atom": 0, "magnetic_order": "none"}, "notes_on_the_results": {"notes": ["The energy with no atom moved is rough, since it adds the gain by relaxing as found on the relaxation's coarser k-points.", "Relaxing moves the nearest atoms: 16 Al by 0.03 Å inwards on average.", "The final run's finer k-points lowered the vacancy's energy by 0.13 eV, which is included. A learned potential (PET-OMat) gave DFT its first guess, and found no other low minimum by pushing the atoms around this vacancy."]}, "run_times": {"this_property": ["The learned potential PET-OMat, relaxations of a supercell with a vacancy (49 atoms, 1 defect position): 37 s on 16 vCPUs (AMD EPYC).", "r²SCAN relaxation in a fixed cell, 2 runs (18 k-points): 17 s (50 atoms, 4 steps) and 24 s (49 atoms, 3 steps) on 16 vCPUs (AMD EPYC).", "r²SCAN single point, 3 runs: from 14 s (5 atoms, 1,440 k-points) to 1.7 min (49 atoms, 144 k-points) on 16 vCPUs (AMD EPYC), summing to 2.2 min.", "r²SCAN single point (5 atoms, 180 k-points): 10 s on 4 vCPUs (AMD EPYC).", "Together these used 57 vCPU-minutes.", "Its runs, timed or not, include those on the perfect crystal, but not any shared ones behind its element's energy."]}}